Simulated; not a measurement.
{"material": "amorphous SiO₂/largely crystalline HfO₂ with an oxide layer of 75% Ti and 25% Hg", "family": "dipole layers between amorphous silica and largely crystalline hafnia", "design": {"dopant": "Ti", "codopant": "Hg", "share": 25}, "added_cations_1e14_per_cm2": {"Hg": 1.81, "Ti": 5.44}, "method": "Learned potentials made this structure. NEP89 quenched the two films, and PET-MAD relaxed them, and then, with every mass set to 25 u, melted the middle of the stack at 5000 K, held it at 3200 K for 4.5 ps, cooled it to 1400 K in 9 ps and then to 100 K, and relaxed it. r²SCAN at 500 eV (PAW, Γ point, dipole correction) then relaxed it for up to 12 steps, towards 0.12 eV/Å. Atoms tagged 0 stayed where the potentials put them, and those tagged 2 moved as one body. The undoped stacks' and crystalline oxides' values were calculated beforehand in the DFT code, with the same PAW files. A threshold shift is the vacuum step of a blank, which is the same stack with a layer of HfO₂, less this stack's.", "check_against_measurements": "This method missed its check: for six elements, differences between mean shifts were 0.32 V off, where 0.25 was allowed and predicting no change gives 0.44. That supports a large change's direction, and not its size. The other quantities are unchecked. No measured shift was compared for Hg. Measured with Ti alone, in other stacks: about +0.25 V for 1 nm of its oxide (Maeng et al., Applied Physics Letters 96, 082905, 2010).", "limits": "There is no silicon channel, gate metal or fixed charge, and the layer was put at the interface by hand. The potentials have no explicit long-range electrostatics. PET-MAD's energies favour large dipoles more than r²SCAN's do, so it probably exaggerates differences between layers. The slab's free faces can set its gap. The melt's height is fixed by an assumed volume for each oxide, which the added thickness mostly repeats.", "note": "This is one small glass. Its step scatters from glass to glass by 0.6 to 1.2 V, depending on the layer, so only the mean of many is a prediction. A state's shares are as the DFT code divides it among the atoms, and another division would give other shares.", "zero_of_the_shifts": "The blank only adds HfO₂ to HfO₂, which should shift nothing, yet its vacuum step lies 0.26 ± 0.05 V from that of the stack with no layer, for an unknown cause. So the zero of these shifts is unsure by about that much, and those from the blank were mostly more negative than the measured ones.", "threshold_shift_of_all_cells_V": {"mean": -0.39, "standard_error": 0.068, "cells": 112, "mean_from_the_stack_with_no_layer": -0.12}, "r2SCAN": {"vacuum_step_hafnia_less_silica_eV": -1.107, "slab_gap_eV": 2.42, "highest_filled_state_shares": {"O": 0.95, "Si": 0.0, "Hf": 0.05, "Ti": 0.0, "Hg": 0.0}, "lowest_empty_state_shares": {"O": 0.4, "Si": 0.02, "Hf": 0.02, "Ti": 0.17, "Hg": 0.4}, "threshold_shift_V": -0.418, "largest_force_left_eV_per_angstrom": 1.327, "dopants": {"Hg": {"effective_coordination_number": 2.64, "oxygen_bond_angstrom": 2.125, "share_of_its_oxygens_on_Si": 0.67, "share_of_its_oxygens_on_Hf": 0.5}, "Ti": {"effective_coordination_number": 4.51, "oxygen_bond_angstrom": 1.888, "share_of_its_oxygens_on_Si": 0.23, "share_of_its_oxygens_on_Hf": 0.85}}, "Si_O_Si_bridges": 40, "oxygens_on_one_Si": 16, "O_O_bonds": 0}, "structure_from_the_learned_potentials": {"cell_angstrom": [10.5, 10.5, 29.0], "elements": "O Si Si O O O Si O O O O Si O Si Si O Si Si O O O Si Si O O O O O O O O O Si O O O Si Si O O O Si O O O O Si O Si O Si O O O O Si O O Si Si O O Si Si O O Si O Si O O O Hf O O Hf O O Hf O O O Hf Hf Hf O O Hf O O Hf O O Hf O O O Hf O O O O O O Hf Hf O O O O O O O O O O O Hf Hf O O O O O O Hf Hf O O Hf O O Hf Hf Hf O O O O Hf O Hf Hf Hf O Ti Ti O Ti Ti O O O O Ti O O O O Hg O Ti O Hg O O", "tags": "1101111001111010111110111011011110010100000000110000011001111100100100001221221122211221221112221111111221112112122212211121221222112222211112211111111111111111111111", "positions_angstrom": [[1.714, 2.592, 9.426], [1.781, 8.164, 9.404], [0.545, 3.571, 8.835], [2.847, 1.057, 11.216], [10.173, 4.221, 10.013], [6.037, 5.183, 13.479], [3.138, 4.52, 12.463], [4.433, 6.752, 5.248], [5.133, 9.379, 5.744], [7.763, 9.197, 10.161], [4.861, 5.48, 9.469], [8.733, 4.92, 10.4], [7.732, 5.018, 17.096], [8.955, 9.348, 6.885], [7.006, 0.526, 13.823], [5.259, 4.156, 5.304], [10.496, 8.268, 11.854], [7.445, 8.662, 11.682], [8.912, 5.038, 11.995], [3.389, 3.694, 11.093], [6.372, 7.413, 11.875], [8.358, 6.497, 8.138], [3.572, 10.079, 11.179], [3.908, 5.969, 12.205], [4.581, 2.216, 16.115], [4.256, 7.725, 7.686], [8.81, 6.391, 9.683], [0.432, 8.062, 10.3], [6.817, 6.023, 8.062], [6.097, 10.34, 15.103], [10.298, 2.915, 16.2], [7.023, 9.887, 12.667], [5.621, 0.814, 9.396], [9.848, 2.943, 7.861], [9.446, 10.3, 8.099], [3.524, 9.361, 12.592], [4.066, 5.213, 5.682], [3.112, 2.356, 10.267], [5.896, 3.523, 7.714], [5.955, 1.586, 5.789], [10.474, 4.151, 5.571], [6.244, 3.152, 6.168], [1.408, 8.662, 7.922], [2.59, 8.597, 5.681], [10.284, 9.016, 5.959], [8.441, 7.936, 7.458], [5.35, 6.52, 12.875], [7.143, 2.494, 15.921], [6.064, 0.06, 6.402], [7.864, 3.404, 5.982], [1.165, 8.214, 6.389], [2.559, 4.74, 5.234], [1.379, 4.453, 7.738], [7.242, 1.076, 9.478], [4.523, 2.051, 9.485], [1.242, 4.994, 6.186], [0.971, 6.608, 6.217], [2.518, 6.695, 9.294], [6.353, 5.792, 16.788], [8.584, 0.068, 9.611], [5.078, 10.302, 10.558], [7.309, 4.269, 9.875], [9.262, 3.897, 6.646], [3.867, 6.323, 8.475], [2.799, 9.201, 10.057], [5.434, 0.229, 7.902], [4.122, 8.143, 6.087], [9.646, 0.568, 10.683], [6.134, 4.733, 8.776], [9.126, 5.378, 7.288], [7.634, 10.082, 6.245], [3.843, 5.244, 7.281], [3.86, 7.778, 18.439], [5.555, 7.723, 21.949], [5.554, 10.447, 21.755], [0.519, 8.538, 16.965], [9.054, 7.723, 21.947], [7.306, 5.237, 23.71], [9.67, 5.242, 16.678], [0.08, 4.506, 18.354], [9.057, 10.446, 21.756], [0.304, 2.796, 23.76], [9.054, 3.944, 23.337], [5.535, 3.49, 14.567], [5.38, 8.448, 15.708], [3.803, 5.238, 23.71], [9.052, 2.472, 21.947], [2.189, 0.031, 19.583], [3.804, 8.046, 23.762], [7.304, 2.795, 23.766], [8.869, 7.549, 19.419], [3.955, 9.228, 19.883], [7.781, 0.416, 17.4], [9.056, 9.193, 23.339], [0.305, 8.045, 23.762], [0.305, 10.488, 23.713], [2.086, 1.292, 17.885], [1.619, 5.255, 19.579], [6.235, 1.892, 13.458], [5.234, 4.863, 16.098], [2.404, 3.864, 16.571], [7.305, 6.334, 20.124], [10.189, 10.29, 16.359], [0.303, 5.238, 23.71], [2.055, 3.943, 23.337], [2.342, 8.072, 13.664], [3.97, 6.417, 20.147], [4.773, 7.628, 13.948], [7.304, 10.486, 23.713], [2.138, 3.403, 19.185], [5.372, 1.288, 18.269], [9.056, 5.197, 21.753], [3.795, 7.409, 16.402], [2.055, 10.446, 21.756], [5.555, 5.197, 21.754], [5.555, 2.472, 21.95], [7.26, 1.132, 20.171], [5.555, 3.944, 23.337], [7.304, 6.608, 22.237], [5.624, 6.423, 18.151], [7.509, 9.119, 19.59], [6.747, 7.126, 15.924], [2.055, 2.472, 21.948], [8.493, 0.74, 14.467], [3.804, 2.796, 23.763], [3.804, 1.357, 22.238], [3.77, 2.607, 18.057], [7.305, 8.045, 23.764], [2.054, 5.197, 21.754], [2.055, 9.193, 23.338], [9.309, 7.163, 17.52], [10.054, 9.169, 18.93], [0.304, 6.607, 22.236], [5.555, 9.194, 23.339], [0.303, 1.357, 22.237], [2.054, 7.724, 21.946], [3.804, 10.487, 23.714], [0.659, 6.984, 12.692], [5.267, 9.181, 17.654], [8.982, 0.322, 19.459], [1.682, 8.795, 15.295], [7.304, 1.358, 22.239], [3.804, 6.608, 22.236], [5.741, 10.265, 19.565], [0.882, 9.353, 12.622], [10.413, 5.304, 13.026], [5.554, 5.44, 19.784], [3.697, 1.278, 20.06], [0.716, 2.715, 17.859], [6.148, 1.198, 16.573], [1.488, 4.462, 12.607], [2.506, 6.146, 14.459], [8.926, 8.158, 12.165], [9.806, 5.143, 14.65], [2.602, 5.724, 16.178], [2.615, 6.109, 18.16], [0.404, 0.924, 20.176], [9.676, 1.802, 18.216], [0.86, 6.469, 16.423], [0.241, 1.119, 12.481], [4.982, 3.934, 19.087], [9.072, 1.172, 16.258], [0.168, 6.618, 20.115], [1.433, 2.442, 14.437], [3.728, 3.643, 13.698], [2.078, 8.897, 18.205]]}, "structure_after_r2SCAN": {"cell_angstrom": [10.5, 10.5, 29.0], "elements": "O Si Si O O O Si O O O O Si O Si Si O Si Si O O O Si Si O O O O O O O O O Si O O O Si Si O O O Si O O O O Si O Si O Si O O O O Si O O Si Si O O Si Si O O Si O Si O O O Hf O O Hf O O Hf O O O Hf Hf Hf O O Hf O O Hf O O Hf O O O Hf O O O O O O Hf Hf O O O O O O O O O O O Hf Hf O O O O O O Hf Hf O O Hf O O Hf Hf Hf O O O O Hf O Hf Hf Hf O Ti Ti O Ti Ti O O O O Ti O O O O Hg O Ti O Hg O O", "tags": "1101111001111010111110111011011110010100000000110000011001111100100100001221221122211221221112221111111221112112122212211121221222112222211112211111111111111111111111", "positions_angstrom": [[1.735, 2.633, 9.43], [1.829, 8.206, 9.401], [0.545, 3.571, 8.835], [2.91, 1.155, 11.227], [10.174, 4.229, 10.014], [6.17, 5.383, 13.385], [3.262, 4.654, 12.37], [4.433, 6.752, 5.248], [5.133, 9.379, 5.744], [7.906, 9.324, 10.137], [4.868, 5.489, 9.471], [8.761, 4.958, 10.421], [8.02, 5.373, 17.052], [8.955, 9.348, 6.885], [7.159, 0.778, 13.661], [5.259, 4.156, 5.304], [10.586, 8.284, 11.896], [7.55, 8.782, 11.626], [9.029, 5.109, 12.028], [3.451, 3.782, 11.04], [6.446, 7.589, 11.804], [8.358, 6.497, 8.138], [3.608, 10.184, 11.119], [4.01, 6.109, 12.164], [4.884, 2.482, 15.981], [4.256, 7.725, 7.686], [8.824, 6.423, 9.69], [0.515, 8.084, 10.354], [6.817, 6.023, 8.062], [6.381, 10.615, 14.975], [11.162, 2.527, 15.856], [7.205, 10.085, 12.558], [5.628, 0.885, 9.352], [9.848, 2.943, 7.861], [9.446, 10.3, 8.099], [3.592, 9.47, 12.534], [4.066, 5.213, 5.682], [3.134, 2.421, 10.241], [5.896, 3.523, 7.714], [5.955, 1.586, 5.789], [10.474, 4.151, 5.571], [6.244, 3.152, 6.168], [1.408, 8.662, 7.922], [2.59, 8.597, 5.681], [10.284, 9.016, 5.959], [8.441, 7.936, 7.458], [5.448, 6.709, 12.817], [7.423, 2.778, 15.685], [6.064, 0.06, 6.402], [7.864, 3.404, 5.982], [1.165, 8.214, 6.389], [2.559, 4.74, 5.234], [1.379, 4.453, 7.738], [7.242, 1.168, 9.404], [4.529, 2.113, 9.436], [1.242, 4.994, 6.186], [0.971, 6.608, 6.217], [2.549, 6.73, 9.328], [6.645, 6.111, 16.679], [8.6, 0.201, 9.502], [5.13, 10.381, 10.537], [7.323, 4.309, 9.912], [9.262, 3.897, 6.646], [3.867, 6.323, 8.475], [2.824, 9.297, 10.012], [5.434, 0.229, 7.902], [4.122, 8.143, 6.087], [9.715, 0.917, 10.396], [6.134, 4.733, 8.776], [9.126, 5.378, 7.288], [7.634, 10.082, 6.245], [3.843, 5.244, 7.281], [4.219, 8.178, 18.394], [5.953, 8.188, 21.819], [5.952, 10.911, 21.626], [0.904, 8.852, 16.944], [9.453, 8.187, 21.818], [7.705, 5.702, 23.58], [9.937, 5.764, 16.7], [0.406, 4.759, 18.12], [9.455, 10.911, 21.626], [0.702, 3.261, 23.63], [9.453, 4.409, 23.207], [5.842, 3.706, 14.521], [5.636, 8.732, 15.595], [4.202, 5.702, 23.581], [9.451, 2.937, 21.818], [2.594, 0.419, 19.5], [4.202, 8.51, 23.633], [7.702, 3.26, 23.636], [9.239, 8.05, 19.386], [4.356, 9.677, 19.784], [8.137, 0.744, 17.223], [9.454, 9.658, 23.209], [0.703, 8.51, 23.632], [0.704, 10.952, 23.583], [2.542, 1.594, 17.765], [1.833, 5.54, 19.482], [6.436, 2.144, 13.27], [5.542, 5.128, 16.029], [2.859, 4.232, 16.673], [7.695, 6.814, 19.981], [10.344, 10.324, 16.08], [0.702, 5.702, 23.581], [2.453, 4.408, 23.207], [2.493, 8.255, 13.671], [4.493, 6.924, 20.046], [4.913, 7.827, 13.893], [7.703, 10.951, 23.583], [2.455, 3.692, 19.112], [5.811, 1.703, 18.159], [9.454, 5.662, 21.623], [4.105, 7.677, 16.371], [2.454, 10.91, 21.626], [5.953, 5.662, 21.624], [5.953, 2.937, 21.82], [7.656, 1.616, 20.022], [5.953, 4.408, 23.208], [7.702, 7.073, 22.107], [5.96, 6.812, 18.01], [7.898, 9.61, 19.512], [7.011, 7.405, 15.73], [2.453, 2.936, 21.818], [8.744, 1.017, 14.187], [4.203, 3.261, 23.633], [4.202, 1.822, 22.109], [4.2, 3.017, 18.044], [7.703, 8.51, 23.634], [2.452, 5.662, 21.624], [2.453, 9.658, 23.208], [9.585, 7.633, 17.463], [10.45, 9.635, 18.83], [0.702, 7.072, 22.106], [5.954, 9.658, 23.209], [0.701, 1.822, 22.108], [2.452, 8.188, 21.816], [4.203, 10.952, 23.584], [0.743, 7.058, 12.794], [5.605, 9.559, 17.491], [9.373, 0.797, 19.338], [2.076, 9.143, 15.279], [7.702, 1.822, 22.109], [4.202, 7.073, 22.106], [6.139, 10.708, 19.492], [0.887, 9.462, 12.648], [10.534, 5.353, 13.069], [5.984, 5.879, 19.68], [4.108, 1.714, 19.916], [1.194, 2.914, 17.77], [6.497, 1.467, 16.474], [1.636, 4.57, 12.641], [2.757, 6.328, 14.488], [9.003, 8.258, 12.18], [10.089, 5.176, 14.766], [2.976, 6.071, 16.214], [2.903, 6.497, 18.228], [0.796, 1.469, 19.96], [10.016, 2.127, 17.873], [1.18, 6.865, 16.41], [-0.598, 0.769, 12.484], [5.363, 4.358, 19.003], [9.519, 1.342, 16.094], [0.517, 7.029, 19.96], [2.318, 2.9, 14.707], [3.898, 3.757, 13.624], [2.455, 9.282, 18.167]]}, "run_times": ["melt and quench of 2 cells with the learned potential PET-MAD, 64 runs (166 atoms): 3,304 to 5,383 s each on 4 vCPUs (AMD EPYC, Intel Xeon).", "r²SCAN relaxation, 123 runs (166 atoms): 114 to 1,283 s each on 16 vCPUs (AMD EPYC, Intel Xeon).", "HSE06 single point, 4 runs (166 atoms): 434 to 530 s each on 16 vCPUs (AMD EPYC)."]}